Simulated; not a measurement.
{"formula": "C5H3CdN5O2", "space_group": "P2_1/c", "property": "band gap", "method": {"name": "HSE06, without phonons or spin–orbit coupling, but for the values that name the coupling", "program": "dft", "known_error": "In our tests on 150 semiconductors to which it gave 1 to 4 eV, HSE06 missed the measured gap by 0.3 eV on average, and was up to about 1 eV too narrow in ionic ones."}, "notes": ["HSE06's band edges were sought on its k-mesh, at points where the ground state's bands lie at or near their edges, and where its own levels pointed to a narrower gap. So a place that symmetry doesn't fix is usually taken from those bands, and is only rough.", "Coordinates of k are in the reciprocal axes of the conventional cell.", "The remaining notes are on the crystal's structure and ground state.", "r²SCAN makes azides too stable beside N₂. So an azide can seem stable though the real one would release energy by giving off N₂."], "values": {"band_gap_eV": 3.49, "gap_type": "indirect", "valence_top_at": "Γ", "conduction_bottom_at": "near k = (0.22, 0, 0.22)", "least_direct_gap_eV": 3.52, "least_direct_gap_at": "near k = (0.15, 0, 0.1)", "band_gap_with_spin_orbit_eV": 3.49}, "structure": {"cell": {"a": 11.519, "b": 10.016, "c": 6.467, "beta": 99.39}, "sites": [["Cd", "4e", 0.0823, 0.1348, 0.1465], ["C", "4e", 0.1104, 0.6676, 0.7584], ["C", "4e", 0.235, 0.6237, 0.7553], ["C", "4e", 0.3302, 0.7091, 0.815], ["C", "4e", 0.3612, 0.0408, 0.1885], ["C", "4e", 0.4555, 0.5448, 0.7515], ["O", "4e", 0.0279, 0.5855, 0.6955], ["O", "4e", 0.097, 0.7166, 0.322], ["N", "4e", 0.1589, 0.194, 0.4897], ["N", "4e", 0.2079, 0.1083, 0.6017], ["N", "4e", 0.2514, 0, 0.19], ["N", "4e", 0.2556, 0.0256, 0.7053], ["N", "4e", 0.4406, 0.6699, 0.8135], ["H", "4e", 0.3149, 0.6891, 0.3602], ["H", "4e", 0.3744, 0.1419, 0.1368], ["H", "4e", 0.4547, 0.0118, 0.7481]], "relaxed_in": "r²SCAN+rVV10", "starting_structure": "a measured one from the Crystallography Open Database"}, "ground_state": {"method": "r²SCAN+rVV10", "program": "dft", "energy_above_hull_meV_per_atom": 284, "band_gap_eV": 2.54, "magnetic_order": "none"}, "notes_on_the_results": {"notes": ["At their nearest, the two edges' k-points lie 0.27 Å⁻¹ apart.", "Spin–orbit coupling doesn't change the gap in r²SCAN on this structure, and so is taken not to change HSE06's."]}, "run_times": {"this_property": ["HSE06 single point with band energies (64 atoms, 16 k-points, bands at 6 k-points): 45 s on 32 vCPUs (AMD EPYC).", "r²SCAN single point, 2 runs (64 atoms): 11 s (16 k-points) and 23 s (60 k-points) on 16 vCPUs (AMD EPYC).", "r²SCAN single point with band energies, 3 runs (64 atoms, 16 k-points): from 16 s (bands at 11 k-points) to 19 s (bands at 17 k-points) on 16 vCPUs (AMD EPYC), summing to 53 s.", "r²SCAN+SOC single point with band energies (64 atoms, 16 k-points, with a search for the band edges over many further k-points): 46 s on 16 vCPUs (AMD EPYC).", "Together these used 59 vCPU-minutes.", "Of these, the runs added for a study of the band edges with spin–orbit coupling (methods run: r²SCAN, r²SCAN+SOC) used 35 vCPU-minutes.", "A calculation may also rest on runs that weren't added for it."]}}